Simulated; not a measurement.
{"formula": "Ca2NiPtO6", "space_group": "P2_1/c", "property": "relaxed structure and formation energy", "method": {"name": "r²SCAN+U (U = 2.4 eV on Ni)", "program": "our DFT code", "known_error": "On oxides and halides with a U in our tests, it missed measured formation enthalpies by 0.03 eV per atom and volumes by 1% on average. Its competing phases and elements may have used any of our builds. Put on one zero, their energies agreed within 0.13 meV per atom in nine of ten, but about one magnetic run in fifty ended in another state."}, "notes": ["A learned potential took the relaxation's first steps, and DFT finished it. No distortion of lower symmetry was looked for, except any that an order of spins or orbitals brings, so the crystal may be unstable against one.", "The values with spin–orbit coupling rest on a further run, with no atom moved and the spins started along c. All the others leave it out. In our tests on six compounds, our DFT code and VASP differed by 0.01 eV per atom on average in the coupling's effect on the formation energy.", "The hull is built from a list of measured and predicted phases of these elements, in the same method. Most of those were relaxed by a learned potential and then loosely by DFT, which in a few left the potential's cell as it was.", "The energies of the metals with a U, and of O₂, F₂ and Cl₂, each have a shift that is fitted to measured formation enthalpies.", "The states at the Fermi level are averaged over about 0.1 eV.", "A label such as O1 counts that element's sites, in the structure's order.", "The formation energy is relative to fcc Ca, Ni's fitted energy, fcc Pt and O₂'s fitted energy.", "Our list of phases has no other structure of this formula, so none was compared.", "The magnetic orders were compared without spin–orbit coupling, which is strong on Pt, and can change which is lowest.", "r²SCAN+U can choose the wrong magnetic order, or give one to a crystal that really has none."], "caution": "Some of these results are doubtful; see the notes after them.", "structure": {"cell": {"a": 5.353, "b": 5.567, "c": 9.282, "beta": 124.97}, "sites": [["Ca", "4e", 0.2321, 0.0638, 0.7483], ["Ni", "2a", 0, 0, 0], ["Pt", "2d", 0.5, 0, 0.5], ["O", "4e", 0.1517, 0.1945, 0.4509], ["O", "4e", 0.2591, 0.7061, 0.4481], ["O", "4e", 0.3524, 0.0299, 0.2526]], "relaxed_in": "r²SCAN+U (U = 2.4 eV on Ni)", "before_relaxation": {"source": "a calculated one from the Alexandria database", "space_group": "P2_1/c", "cell": {"a": 5.424, "b": 5.638, "c": 9.412, "beta": 124.96}, "sites": [["Ca", "4e", 0.2321, 0.064, 0.7481], ["Ni", "2a", 0, 0, 0], ["Pt", "2d", 0.5, 0, 0.5], ["O", "4e", 0.1497, 0.1938, 0.4492], ["O", "4e", 0.2588, 0.7054, 0.4465], ["O", "4e", 0.3557, 0.0315, 0.2532]]}}, "values": {"formation_energy_eV_per_atom": -1.827, "energy_above_hull_meV_per_atom": 59, "band_gap_eV": 0.0, "states_at_fermi_level_per_eV_per_atom": 0.42, "unenhanced_sommerfeld_coefficient_mJ_per_K2_per_mol_of_atoms": 0.99, "density_g_per_cm3": 6.3, "volume_Å3_per_atom": 11.33, "magnetic_order": "ferrimagnetic", "kind_of_order_is_decided_in_this_method": true, "net_moment_μB_per_formula_unit": 0.0, "formation_energy_with_spin_orbit_eV_per_atom": -1.847, "band_gap_with_spin_orbit_eV": 0.0, "states_at_fermi_level_with_spin_orbit_per_eV_per_atom": 0.33, "dimensions_of_bonding": 3, "is_polar": false, "nearest_neighbours_Å": {"Pt–O": 1.96, "Ni–O": 2.0, "Ca–O": 2.29}, "neighbours": {"Ca": "8 O at 2.29 to 2.68 Å [1 more O at 3.17 Å]", "Ni": "6 O (2 at 2.00, 2 at 2.04 and 2 at 2.06 Å) [NiO₆ octahedron]", "Pt": "6 O (4 at 1.96 and 2 at 1.97 Å) [PtO₆ octahedron]", "O1": "1 Pt at 1.97 Å, 1 Ni at 2.04 Å (Pt–O–Ni 148°) and 3 Ca (1 at 2.31, 1 at 2.54 and 1 at 2.64 Å)", "O2": "1 Pt at 1.96 Å, 1 Ni at 2.06 Å (Pt–O–Ni 147°) and 3 Ca (1 at 2.33, 1 at 2.53 and 1 at 2.68 Å)", "O3": "1 Pt at 1.96 Å, 1 Ni at 2.00 Å (Pt–O–Ni 147°) and 2 Ca at 2.29 and 2.35 Å"}, "shortest_distances_of_other_pairs_Å": {"Ca–Ni": 3.08, "Ca–Pt": 3.09, "Ca–Ca": 3.74, "Ni–Pt": 3.8}, "lowest_mixture_of_other_formulas": [{"formula": "Ca5Pt3O12", "space_group": "P-62m", "share_of_atoms": 0.667, "formation_energy_eV_per_atom": -2.116, "structure_is_from": "our own calculations"}, {"formula": "Ni7O8", "space_group": "Fm-3m", "share_of_atoms": 0.214, "formation_energy_eV_per_atom": -1.166, "structure_is_from": "our own calculations"}, {"formula": "CaO2", "space_group": "C2/c", "share_of_atoms": 0.1, "formation_energy_eV_per_atom": -2.259, "structure_is_from": "OQMD"}, {"formula": "O2", "share_of_atoms": 0.019}], "energy_above_that_mixture_meV_per_atom": 59}, "notes_on_the_results": {"notes": ["Through its 8 O, Ca shares faces with 1 Ni and 1 Pt, edges with 4 Ca, 2 Ni and 2 Pt, and corners with 6 Ca, 1 Ni and 1 Pt. Through its 6 O, Ni shares faces with 2 Ca, edges with 4 Ca, and corners with 2 Ca and 6 Pt. Through its 6 O, Pt shares faces with 2 Ca, edges with 4 Ca, and corners with 2 Ca and 6 Ni.", "Occupations of the d shells' natural orbitals, out of 1 for each spin, with U = 2.4 eV on Ni: Ni, majority 1.00, 0.99 × 2, 0.96, 0.94 and minority 1.00, 0.99 × 2, 0.17, 0.16.", "The electrons with a U may settle in several states, and this is the lowest that a search found in this cell.", "The crystal comes out as a metal with its U, which suits insulators: a U favours moments, and an order of charges or orbitals that would open a gap can be missed."]}, "run_times": {"relaxation_and_ground_state": ["The learned potential PET-OMat, first guess at the structure, which DFT may not use (20 atoms): 13 s on 4 vCPUs (AMD EPYC).", "Our DFT code, r²SCAN+U single point, 5 runs (20 atoms): from 12 s (24 k-points, spin-polarised, light settings) to 37 s (36 k-points, spin-polarised) on 4 vCPUs (AMD EPYC), summing to 1.7 min.", "Our DFT code, r²SCAN+U single point, 28 runs (spin-polarised): from 13 s (20 atoms, 120 k-points, light settings) to 2.3 min (40 atoms, 224 k-points) on 16 vCPUs (AMD EPYC), summing to 16 min.", "Our DFT code, r²SCAN+U search for the lowest filling of the orbitals, 2 runs (20 atoms, 12 k-points, spin-polarised, light settings): 12 to 66 s each on 4 vCPUs (AMD EPYC).", "Our DFT code, r²SCAN+U relaxation, 5 runs: from 27 s (20 atoms, 180 k-points, 6 steps) to 2.1 min (40 atoms, 100 k-points, spin-polarised, 6 steps) on 16 vCPUs (AMD EPYC), summing to 5.8 min.", "Our DFT code, r²SCAN+U single point with band energies, 2 runs (20 atoms, 392 k-points, spin-polarised): 43 s (bands at 10 k-points) and 59 s (bands at 260 k-points) on 16 vCPUs (AMD EPYC).", "Our DFT code, r²SCAN+U single point with density of states (20 atoms, 96 k-points, 768-point k-mesh for the density of states, spin-polarised): 50 s on 16 vCPUs (AMD EPYC).", "Our DFT code, r²SCAN+U+SOC single point with density of states (20 atoms, 96 k-points, 768-point k-mesh for the density of states): 7.0 min on 16 vCPUs (AMD EPYC).", "Together these used 8.6 vCPU-hours."]}}